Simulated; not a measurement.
{"formula": "SrMg2VF8", "space_group": "Cmmm", "property": "band gap", "method": {"name": "HSE06, without phonons or spin–orbit coupling", "program": "dft", "known_error": "In our tests on 44 magnetic insulators of 3d metals, HSE06 missed the measured gap, mostly an edge of absorption, by 0.7 eV on average, and was usually too wide."}, "notes": ["Excitations within a partly filled d shell can absorb light far below this gap.", "Coordinates of k are in the reciprocal axes of the conventional cell.", "The remaining notes are on the crystal's structure and ground state.", "r²SCAN+U can choose the wrong magnetic order, or give one to a crystal that really has none."], "caution": "The crystal's structure or ground state is in some doubt; see the notes after the results.", "values": {"band_gap_eV": 3.81, "gap_type": "direct", "valence_top_at": "Γ", "conduction_bottom_at": "Γ", "least_direct_gap_eV": 3.81, "sizes_of_the_largest_moments_within_atomic_spheres_μB": {"V": 2.28}}, "structure": {"cell": {"a": 6.919, "b": 7.05, "c": 6.487}, "sites": [["Sr", "2a", 0, 0, 0], ["Mg", "4l", 0, 0.5, 0.2615], ["V", "2d", 0, 0, 0.5], ["F", "4i", 0, 0.3318, 0], ["F", "4j", 0, 0.3058, 0.5], ["F", "8o", 0.2186, 0, 0.28]], "relaxed_in": "r²SCAN+U (U = 1 eV on V)", "starting_structure": "a calculated one from the Alexandria database"}, "ground_state": {"method": "r²SCAN+U", "program": "dft", "energy_above_hull_meV_per_atom": 86, "band_gap_eV": 2.79, "magnetic_order": "ferromagnetic", "kind_of_order_is_decided_in_this_method": false}, "notes_on_the_results": {"notes": ["Both edges belong to the majority spin.", "The valence bands are as high at the zone-boundary point k = (0, 1, 0.5), to within 0.01 eV.", "The remaining notes are on the crystal's structure and ground state.", "The magnetic order is undecided, since the lowest states are too close to rank with confidence.", "The gap depends on the order: in r²SCAN+U and on the same k-points, another state, with opposed spins and no net moment, has a gap that is 0.09 eV wider."]}, "run_times": {"this_property": ["HSE06 single point with band energies (12 atoms, 54 k-points, bands at 5 k-points, spin-polarised): 22 s on 16 vCPUs (AMD EPYC)."]}}